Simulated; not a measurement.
{"formula": "Y2AgAuO4", "space_group": "P-6m2", "property": "band gap", "method": {"name": "HSE06, without phonons or spin–orbit coupling, but for the values that name the coupling", "program": "dft", "known_error": "In our tests on 80 compounds of Cu or Ag, HSE06 missed the measured gap by 0.35 eV on average, and was usually too narrow."}, "notes": ["The change that spin–orbit coupling makes to the gap is from HSE06 made self-consistent with it."], "values": {"band_gap_eV": 3.44, "gap_type": "indirect", "valence_top_at": "H", "conduction_bottom_at": "Γ", "least_direct_gap_eV": 3.68, "least_direct_gap_at": "M", "band_gap_with_spin_orbit_eV": 3.25, "least_direct_gap_with_spin_orbit_eV": 3.43}, "structure": {"cell": {"a": 3.529, "c": 12.233}, "sites": [["Ag", "1a", 0, 0, 0], ["Y", "2h", "1/3", "2/3", 0.2528], ["Au", "1f", "2/3", "1/3", 0.5], ["O", "2g", 0, 0, 0.1682], ["O", "2i", "2/3", "1/3", 0.3348]], "relaxed_in": "r²SCAN", "starting_structure": "a calculated one from the Open Quantum Materials Database"}, "ground_state": {"method": "r²SCAN", "program": "dft", "energy_above_hull_meV_per_atom": 51, "band_gap_eV": 2.66, "band_gap_with_spin_orbit_eV": 2.45, "magnetic_order": "none"}, "run_times": {"this_property": ["HSE06 single point with band energies, 2 runs (8 atoms): 13 s (50 k-points, bands at 3 k-points) and 14 s (98 k-points, bands at 5 k-points) on 16 vCPUs (AMD EPYC).", "HSE06+SOC single point with band energies (8 atoms, 50 k-points, bands at 3 k-points): 75 s on 16 vCPUs (AMD EPYC).", "Together these used 27 vCPU-minutes."]}}